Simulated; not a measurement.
{"formula": "PbClF", "space_group": "P4/nmm", "property": "band gap under pressure", "method": {"name": "r²SCAN, from cells of slightly less and more volume with the shape and atoms relaxed, at 0 K", "program": "dft", "known_error": "In our tests of r²SCAN on nine mostly stiff crystals without moments, the gap's dE/d ln V was on average 1.0 eV from the measured one and its dE/dP 7 meV per GPa, though a soft crystal's error per GPa can be many times that."}, "notes": ["The slopes leave out spin–orbit coupling, which can change them.", "The remaining notes are on the crystal's structure and ground state.", "Without spin–orbit coupling, the gap in r²SCAN of a halide of Tl or Pb is typically about 10% too narrow.", "With spin–orbit coupling a gap in r²SCAN is usually too narrow, so it needn't be nearer the real one than the gap without."], "caution": "Some of these results are doubtful; see the notes after them.", "structure": {"origin_choice": 2, "cell": {"a": 4.108, "c": 7.262}, "sites": [["Pb", "2c", 0.25, 0.25, 0.2043], ["Cl", "2c", 0.25, 0.25, 0.6502], ["F", "2a", 0.75, 0.25, 0]], "relaxed_in": "r²SCAN", "starting_structure": "a measured one from the Crystallography Open Database"}, "values": {"gap_slope_with_pressure_meV_per_GPa": null, "gap_slope_with_log_volume_eV": null, "least_direct_gap_slope_with_log_volume_eV": -1.61, "hydrostatic_bulk_modulus_GPa": 53.7}, "ground_state": {"method": "r²SCAN", "program": "dft", "energy_above_hull_meV_per_atom": 0, "band_gap_eV": 3.9, "band_gap_with_spin_orbit_eV": 3.55, "magnetic_order": "none"}, "notes_on_the_results": {"notes": ["With 2% less and more volume (steps of 0.02 in ln V), and the shape and atoms relaxed, the pressure changes by +1.15 and −1.00 GPa, which is a bulk modulus of 53.7 GPa. Each 1% of volume changes a by 0.24% and c by 0.53%.", "The r²SCAN gap changes by +23 meV when squeezed and by −34 meV when stretched. Those make no single slope, as the top of the valence bands moves to another k-point when squeezed. The squeezed side alone gives a dE/d ln V of −1.17 eV and the stretched side −1.70, and neither counts as a result.", "The least direct gap changes by +30 meV when squeezed and by −34 meV when stretched, so its dE/d ln V is −1.61 eV and its dE/dP is 30.0 meV per GPa."]}, "run_times": {"this_property": ["r²SCAN relaxation in a fixed cell, 7 runs (6 atoms, 294 k-points): from 9 s (1 step) to 18 s (4 steps) on 4 vCPUs (AMD EPYC), summing to 90 s.", "r²SCAN single point with band energies, 3 runs (6 atoms, bands at 44 k-points): from 8 s (72 k-points) to 9 s (64 k-points) on 4 vCPUs (AMD EPYC), summing to 25 s.", "Together these used 7.7 vCPU-minutes."]}}